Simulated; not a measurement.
{"formula": "BaCeTcN4", "space_group": "P2_1/m", "property": "effective masses", "method": {"name": "r²SCAN without spin–orbit coupling or phonons, as the bare bands' conductivity masses, averaged over each edge's carriers at 300 K", "program": "The DFT code and BoltzTraP2 26.3.1", "known_error": "We have no test on magnets or on bands as narrow as its holes', whose masses depend strongly on the functional, and whose real carriers often hop as small polarons."}, "notes": ["A carrier's mass is the harmonic mean over directions.", "The distance to the next band is the least at one k-point, among the states within 0.1 eV of the edge.", "The moments are held in their order, which a real crystal may have lost at 300 K. Another order, even of nearly the same energy, can halve or double a heavy mass.", "Values are capped at 50 mₑ. A heavier mass is only rough, and the interpolation's noise can make it far too light.", "Coordinates of k are in the reciprocal axes of the conventional cell.", "The remaining notes are on the crystal's structure and ground state.", "r²SCAN leaves the 4f electron of trivalent Ce at the Fermi level, which can make an insulator a metal. A partly filled 4f shell has several states in r²SCAN, and a calculation can end in one that is up to 0.1 eV per atom above the lowest.", "Beside the open 4f shell of trivalent Ce, Eu or Yb, the gap in r²SCAN usually opens at the 4f levels, and was 4 to 8 times too narrow in our tests on five oxides.", "r²SCAN can choose the wrong magnetic order, or give one to a crystal that really has none."], "caution": "Some of these results are doubtful; see the notes after them.", "values": {"electron_mass_mₑ": 1.9, "electron_masses_by_direction_mₑ": {"along c": 1.2, "along b": 2.0, "normal to the bc plane": 5.0}, "electron_density_of_states_mass_mₑ": 2.7, "effective_density_of_conduction_states_at_300_K_per_cm3": 1.1e+20, "conduction_bottom_at": "Γ", "distance_to_the_next_conduction_band_of_its_spin_eV": 0.19, "hole_mass_mₑ": 15, "hole_masses_by_direction_mₑ": {"along b": 7.2, "at 13° from a": 18, "at 13° from the normal to the ab plane": "over 50"}, "hole_density_of_states_mass_mₑ": 10, "effective_density_of_valence_states_at_300_K_per_cm3": 8.2e+20, "valence_top_at": "zone-boundary point k = (0.5, 0.5, −0.5)", "distance_to_the_next_valence_band_of_its_spin_eV": 1.97}, "structure": {"cell": {"a": 6.129, "b": 5.853, "c": 7.412, "beta": 106.5}, "sites": [["Ba", "2e", 0.2189, 0.25, 0.4266], ["Ce", "2e", 0.2841, 0.25, 0.9441], ["Tc", "2e", 0.7464, 0.25, 0.8286], ["N", "2e", 0.9264, 0.25, 0.6727], ["N", "2e", 0.9303, 0.25, 0.0609], ["N", "4f", 0.4453, 0.5073, 0.2046]], "relaxed_in": "r²SCAN", "starting_structure": "a calculated one from the Alexandria database"}, "ground_state": {"method": "r²SCAN", "program": "dft", "energy_above_hull_meV_per_atom": 0, "magnetic_order": "antiferromagnetic"}, "notes_on_the_results": {"notes": ["Holes, whose edge lies at the zone-boundary point k = (0.5, 0.5, −0.5): 7.25 mₑ along b, 18.5 at 13° from a and 74 at 13° from the normal to the ab plane, with a harmonic mean of 14.6. Their density-of-states mass, with all bands and valleys, is 10.2 mₑ. At the edge's own wavevector, the next band of its spin lies 2.14 eV lower. Among the states within 0.1 eV of the edge, that vertical distance falls to about 1.97 eV.", "The gap of these bands, 0.16 eV, is well under HSE06's, 1.82, so their edges may be other states than the real ones, or have other shapes.", "The conduction band may be cerium's 4f, which r²SCAN misplaces."]}, "run_times": {"this_property": ["r²SCAN single point with band energies, 5 runs (14 atoms, 160 k-points, spin-polarised): from 28 s (bands at 255 k-points) to 2.4 min (bands at 320 k-points) on 16 vCPUs, summing to 7.3 min.", "BoltzTraP2, band interpolation and Boltzmann transport (14 atoms, 8 bands, 570 irreducible k-points): 8 s on 4 vCPUs (AMD EPYC).", "Together these used 2.0 vCPU-hours."]}}